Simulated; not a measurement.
{"formula": "Sc5Sb4Se", "space_group": "Immm", "property": "relaxed structure and formation energy", "method": {"name": "r²SCAN", "program": "dft", "known_error": "On compounds other than oxides and halides in our tests, it missed measured formation enthalpies by 0.06 eV per atom and volumes by 1.6% on average. Its competing phases and elements may have used one too. Put on one zero, their energies agreed within 0.13 meV per atom in nine of ten, but about one magnetic run in fifty ended in another state."}, "notes": ["A learned potential took the relaxation's first steps, and DFT finished it. No distortion of lower symmetry was looked for, except any that an order of spins or orbitals brings, so the crystal may be unstable against one.", "The values with spin–orbit coupling rest on a further run, with no atom moved. All the others leave it out.", "The hull is built from a list of measured and predicted phases of these elements, in the same method. Most of those were relaxed by a learned potential and then loosely by DFT, which in a few left the potential's cell as it was.", "In our tests the cohesive energies of 22 transition metals missed by 0.4 eV per atom on average, and a compound carries its elements' errors in proportion.", "The states at the Fermi level are averaged over about 0.1 eV.", "A label such as Sc1 counts that element's sites, in the structure's order.", "Our list of phases has no other structure of this formula, so none was compared."], "structure": {"cell": {"a": 4.092, "b": 5.813, "c": 20.551}, "sites": [["Sc", "2a", 0, 0, 0], ["Sc", "4i", 0, 0, 0.201], ["Sc", "4i", 0, 0, 0.4043], ["Sb", "4j", 0.5, 0, 0.0994], ["Sb", "4j", 0.5, 0, 0.303], ["Se", "2d", 0.5, 0, 0.5]], "relaxed_in": "r²SCAN", "before_relaxation": {"source": "a calculated one from the Alexandria database", "space_group": "Immm", "cell": {"a": 4.092, "b": 5.824, "c": 20.591}, "sites": [["Sc", "2a", 0, 0, 0], ["Sc", "4i", 0, 0, 0.2015], ["Sc", "4i", 0, 0, 0.4055], ["Sb", "4j", 0.5, 0, 0.0998], ["Sb", "4j", 0.5, 0, 0.3033], ["Se", "2d", 0.5, 0, 0.5]]}}, "values": {"formation_energy_eV_per_atom": -1.26, "energy_above_hull_meV_per_atom": 10, "cohesive_energy_eV_per_atom": 4.54, "band_gap_eV": 0.0, "states_at_fermi_level_per_eV_per_atom": 0.26, "unenhanced_sommerfeld_coefficient_mJ_per_K2_per_mol_of_atoms": 0.62, "density_g_per_cm3": 5.37, "volume_Å3_per_atom": 24.45, "magnetic_order": "none", "formation_energy_with_spin_orbit_eV_per_atom": -1.26, "band_gap_with_spin_orbit_eV": 0.0, "states_at_fermi_level_with_spin_orbit_per_eV_per_atom": 0.27, "dimensions_of_bonding": 3, "is_polar": false, "nearest_neighbours_Å": {"Sc–Se": 2.84, "Sc–Sb": 2.89}, "neighbours": {"Sc1": "4 Sb at 2.89 Å and 2 Se at 2.91 Å", "Sc2": "6 Sb (2 at 2.91, 2 at 2.92 and 2 at 2.93 Å) [octahedron]", "Sc3": "2 Se at 2.84 Å and 4 Sb (2 at 2.91 and 2 at 2.92 Å)", "Sb1": "6 Sc (2 at 2.89, 2 at 2.91 and 2 at 2.92 Å) [octahedron]", "Sb2": "6 Sc (2 at 2.91, 2 at 2.92 and 2 at 2.93 Å) [octahedron]", "Se": "6 Sc (4 at 2.84 and 2 at 2.91 Å) [SeSc₆ octahedron]"}, "shortest_distances_of_other_pairs_Å": {"Sc–Sc": 3.93}, "lowest_mixture_of_other_formulas": [{"formula": "ScSb", "space_group": "Fm-3m", "share_of_atoms": 0.6, "formation_energy_eV_per_atom": -1.121, "structure_is_from": "the Materials Project"}, {"formula": "Sc2SbSe", "space_group": "Pnma", "share_of_atoms": 0.4, "formation_energy_eV_per_atom": -1.494, "structure_is_by_analogy": true}], "energy_above_that_mixture_meV_per_atom": 10}, "notes_on_the_results": {"notes": ["The formation energy is relative to hcp Sc (ferromagnetic in r²SCAN, unlike the real metal; the moments lower it by about 40 meV per atom), rhombohedral Sb and trigonal Se.", "The relaxed crystal is itself among the listed phases, one from Alexandria.", "No lower state came from starting with parallel spins."]}, "run_times": {"relaxation_and_ground_state": ["The learned potential PET-MAD, first guess at the structure, which DFT may not use (10 atoms): 10 s on 4 vCPUs (AMD EPYC).", "r²SCAN single point, 5 runs (10 atoms): from 13 s (200 k-points, light settings) to 22 s (200 k-points, spin-polarised, light settings) on 4 vCPUs (AMD EPYC), summing to 96 s.", "r²SCAN relaxation (10 atoms, 160 k-points, 4 steps): 9 s on 16 vCPUs (AMD EPYC).", "r²SCAN single point with band energies (10 atoms, 240 k-points, bands at 176 k-points): 13 s on 16 vCPUs (AMD EPYC).", "r²SCAN single point with density of states (10 atoms, 100 k-points, 800-point k-mesh for the density of states): 19 s on 16 vCPUs (Intel Xeon).", "r²SCAN+SOC single point with density of states (10 atoms, 100 k-points, 800-point k-mesh for the density of states): 38 s on 16 vCPUs (AMD EPYC).", "Together these used 28 vCPU-minutes."]}}